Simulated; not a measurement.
{"formula": "HfRhGa", "space_group": "P-62m", "property": "surface energy and work function", "of": {"face": "(1 0 -1 0)", "termination": "half a plane of HfRhGa, with Ga at 1.74 Å beneath it as cut"}, "method": {"name": "r²SCAN on a slab", "program": "dft", "known_error": "In our r²SCAN tests, work functions were 0.2 eV too low on average and up to 0.7 (37 faces of 16 crystals), and five elements' mean surface energies within 21% of measurement; compounds' are untested."}, "notes": ["The surface stress is rough: in our test on one face of a metal, it went from 0.8 to 1.9 N/m with the mesh and the thickness.", "The cut leaves half of one plane on each side, and a face that ends in a whole plane can have very different values.", "The slab is bare and stoichiometric. A learned potential (PET-OMat) chose its cut and starting positions, from which r²SCAN relaxed it. A reconstruction may have been missed, and no other thickness was tried.", "The values leave out spin–orbit coupling."], "values": {"surface_energy_J_per_m2": 2.09, "work_function_eV": 4.21, "tensile_surface_stress_averaged_over_directions_N_per_m": 1.2, "outer_atoms_move_out_from_slab_middle_A": {"Rh": -0.23, "Ga": 0.2, "Hf": -0.36}}, "structure": {"cell": {"a": 7.28, "c": 3.237}, "sites": [["Hf", "3f", 0.3894, 0, 0], ["Rh", "1a", 0, 0, 0], ["Rh", "2d", "1/3", "2/3", 0.5], ["Ga", "3g", 0.7239, 0, 0.5]], "relaxed_in": "r²SCAN", "starting_structure": "a calculated one from the Materials Project", "slab": {"atoms": 36, "thickness_A": 12.6, "surface_cell": {"a": 3.24, "b": 14.56, "gamma": 90.0}}}, "ground_state": {"method": "r²SCAN", "program": "dft", "energy_above_hull_meV_per_atom": 0, "magnetic_order": "none"}, "notes_on_the_results": {"notes": ["The cut breaks 17.0 Hf–Ga (3.00 Å), 17.0 Hf–Rh (2.77 to 2.83 Å) and 12.7 Rh–Ga (2.58 to 2.66 Å) bonds per nm², for the two new faces together.", "Another cut of this face gives 2.03 J/m², as the mean of its two sides.", "Another cut of this face gives 2.05 J/m², as the mean of its two sides."]}, "run_times": {"this_property": ["The learned potential PET-OMat, first guess at the structure, which DFT may not use (9 atoms): 14 s on 4 vCPUs (AMD EPYC).", "The learned potential PET-OMat, screening and relaxations of candidate slabs, 3 runs (at most 112 atoms): from 50 s (1 face) to 3.2 min (10 faces) on 16 vCPUs (AMD EPYC), summing to 5.5 min.", "r²SCAN relaxation in a fixed cell, 6 runs (cell with vacuum): from 49 s (18 atoms, 60 k-points, 6 steps) to 5.2 min (54 atoms, 24 k-points, 6 steps) on 16 vCPUs, summing to 13 min.", "r²SCAN single point, 8 runs: from 44 s (18 atoms, 136 k-points, cell with vacuum) to 4.1 min (54 atoms, 51 k-points, cell with vacuum) on 16 vCPUs, summing to 15 min.", "r²SCAN single point, 3 runs (9 atoms): from 2.0 min (1,323 k-points) to 2.2 min (1,530 k-points) on 4 vCPUs (AMD EPYC), summing to 6.2 min.", "Together these used 9.4 vCPU-hours.", "These runs were for 6 cuts of its faces together."]}}